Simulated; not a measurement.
{"formula": "BaIr2", "space_group": "P6/mmm", "property": "orbital make-up of the electronic states", "method": {"name": "r²SCAN, with Löwdin's projections of the states", "program": "our DFT code", "known_error": "In our tests on 61 crystals, our DFT code and VASP agreed within 0.05 eV on a centre and 1 point on a share nine times in ten, but another choice of orbitals often changes a share by 10 to 60% of itself, and typically moves a centre by 0.1 eV, or by 0.3 for an early metal's d and 0.7 for a metal's p."}, "notes": ["Our DFT code projects the states on free atoms' orbitals, made orthogonal by Löwdin's method, and our own script averages over energy, so counts and shares are approximate.", "A shell's centre is the mean energy of the middle 80% of its filled states, over all its element's atoms, and its marks are the means around their 10% and 90% points. Its count includes its share of the bonds, so a formally empty shell has one too.", "Energies are from the Fermi level, and states are counted down to −12 eV, or −17 for Ba 5p. A shell may have gaps between its marks, so its centre is a mean and needn't be a level. Weight in a distant band can pull a mark far out, and the centre too.", "Densities of states are of both spins, and are converged to about 5%, except beside narrow peaks and in dips. Those at the Fermi level are averaged over about 0.1 eV, so beside a steep edge they take in its tail.", "The rest of the states lies in shells that aren't named, such as most elements' outer s, or in no orbital, as between the atoms. Most metals' empty p shells aren't projected on, so their neighbours' counts and shares take in part of that weight.", "The empty d shell of Ba is projected on for the shares, and not for the counts.", "The d shell of Ba is wide enough to take in part of the neighbours' states, so its weight at the Fermi level can be too high.", "These states are calculated without spin–orbit coupling, which would split Ba 5p and Ir 5d."], "caution": "The crystal's structure or ground state is in some doubt; see the notes after the results.", "structure": {"cell": {"a": 4.232, "c": 5.011}, "sites": [["Ba", "1a", 0, 0, 0], ["Ir", "2d", "1/3", "2/3", 0.5]], "relaxed_in": "r²SCAN", "starting_structure": "a calculated one from the Alexandria database"}, "values": {"filled_shells": {"Ba 5p": {"electrons_per_atom": 6.0, "centre_eV": -13.15, "lower_mark_eV": -13.5, "upper_mark_eV": -12.8}, "Ir 5d": {"electrons_per_atom": 8.0, "centre_eV": -2.95, "lower_mark_eV": -5.0, "upper_mark_eV": -0.8}}, "states_at_the_fermi_level_per_eV_per_atom": 1.01, "mean_states_per_eV_per_atom_in_ranges_from_the_fermi_level": {"−1.5 to 0 eV": 0.94, "−0.3 to 0 eV": 0.84, "0 to 0.3 eV": 1.0, "0 to 1.5 eV": 0.63}, "shares_at_the_fermi_level_percent": {"Ir 5d": 88, "Ba 5d": 6, "the rest": 6}, "states_at_the_fermi_level_per_eV_per_atom_of_its_element": {"Ba 5d": 0.18, "Ir 5d": 1.33}}, "ground_state": {"method": "r²SCAN", "program": "our DFT code", "energy_above_hull_meV_per_atom": 198, "magnetic_order": "none", "kind_of_order_is_decided_in_this_method": false}, "notes_on_the_results": {"notes": ["Within 1.5 eV of the Fermi level the density of states, per eV and atom and averaged over about 0.1 eV, is highest (1.31) at −1.15 eV. It stays above half of that from −2.33 to −0.63 eV, which reaches beyond those 1.5 eV. Within 1.5 eV of the Fermi level it is lowest (0.32) at +0.85 eV.", "The remaining notes are on the crystal's structure and ground state.", "The crystal lies 198 meV per atom above another structure of this formula, one built by analogy with a form of BaIrP, in space group P4_332.", "A rougher run with a net moment of 1 μB held in the primitive cell lay 5.4 meV per atom lower, so a state with moments probably lies lower.", "In its magnetic order, a distortion strains the crystal by up to 2.6% and shifts atoms by up to 0.08 Å, which is averaged out in the structure that is given."]}, "run_times": {"this_property": ["Our DFT code, r²SCAN single point with density of states, 2 runs (6 atoms, 280 k-points, 1,755-point k-mesh for the density of states): 13 to 15 s each on 16 vCPUs (AMD EPYC).", "Of these, the runs added for the analysis of the shells (methods run: r²SCAN) used 3.5 vCPU-minutes.", "Of these, the runs added for the analysis of the Fermi level (methods run: r²SCAN) used 4.0 vCPU-minutes.", "A calculation may also rest on runs that weren't added for it."]}}